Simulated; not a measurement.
{"formula": "Sr3CaMn2O5S2", "space_group": "I-4m2", "property": "lattice thermal conductivity", "of": {"temperature_K": 600}, "method": {"name": "the phonons' Boltzmann equation with three-phonon, four-phonon and isotope scattering but none by spins, and wave-like tunnelling between branches, on forces from r²SCAN", "program": "The DFT code, phono3py 4.13 and FourPhonon 1.3, with our own scripts for the force constants", "known_error": "In our test of r²SCAN near 300 K on 7 crystals with such strongly damped phonons, it was typically a factor of 1.4 from the measured value, and mostly too low. None of those was a metal or a magnet, or held hydrogen."}, "notes": ["The crystal is taken as perfectly ordered, and any mixing of its elements on one kind of site, as in a solid solution, would usually lower the conductivity, and greatly if their masses differ widely.", "The conductivity is a mean over directions, for the perfect lattice as it is at 0 K, whether or not that survives to this temperature.", "The force constants were fitted to the forces in 54 randomly displaced supercells, with Born charges found by perturbation theory with PBEsol+U, on the crystal as relaxed in that, with a U of 3.9 eV on Mn.", "The strongest bonds set the cubic forces' share, which says little of a loosely held atom.", "The carriers' medians are weighted by the heat that each mode carries, and that of the free path needn't be the product of the other two. These medians follow whichever modes still carry the heat, so more scattering can raise them.", "The carriers' speed along a direction is only its part that way, and the figures that name no direction are of the mean.", "Branches are counted from the lowest at each wavevector.", "The phonons' mesh has 726 wavevectors, and a listed mode's share of the heat is that of all its equivalent wavevectors together. The modes nearest Γ also stand for the longer waves that the mesh misses, so their shares, and those of the lowest frequencies, depend on the mesh. The four-phonon rates are sampled at random, so the lifetime and share of a mode that is scattered mostly that way can be far off.", "Tunnelling between branches is in the conductivity, and is left out of the shares of the heat and of the medians.", "An element's sites are numbered in the order in which the structure lists them.", "The heat capacity and the diffusivity too are the vibrations' alone.", "Wavevectors q are in the reciprocal axes of the conventional cell.", "The remaining notes are on the crystal's structure and ground state.", "r²SCAN can choose the wrong magnetic order, or give one to a crystal that really has none."], "caution": "Some of these results are doubtful; see the notes after them.", "structure": {"cell": {"a": 3.836, "c": 29.245}, "sites": [["Sr", "2a", 0, 0, 0], ["Sr", "4e", 0, 0, 0.1315], ["Ca", "2c", 0, 0.5, 0.25], ["Mn", "4e", 0, 0, 0.4326], ["O", "2b", 0, 0, 0.5], ["O", "4f", 0, 0.5, 0.0751], ["O", "4f", 0, 0.5, 0.575], ["S", "4e", 0, 0, 0.3148]], "relaxed_in": "r²SCAN", "starting_structure": "a calculated one from the Alexandria database"}, "values": {"conductivity_W_per_m_K": 2.2, "conductivity_by_axis_W_per_m_K": {"a": 2.7, "b": 2.7, "c": 1.1}, "isotopically_pure_conductivity_W_per_m_K": 2.2, "conductivity_in_100_nm_grains_W_per_m_K": 1.9, "conductivity_by_axis_within_one_100_nm_grain_W_per_m_K": {"a": 2.4, "b": 2.4, "c": 0.78}, "frequency_below_which_heat_is_carried_in_100_nm_grains_cm-1": {"50%": 82, "90%": 306}, "percent_of_heat_by_the_lowest_three_branches_in_100_nm_grains": 47, "lattice_thermal_diffusivity_mm2_per_s": 0.91, "isochoric_heat_capacity_MJ_per_m3_K": 2.39, "heat_carriers": {"median_free_path_nm": 8.0, "median_speed_km_per_s": 3.0, "median_lifetime_ps": 3.0, "percent_of_heat_capacity_that_carries_half_the_heat": 0.97}, "heat_carriers_along_the_best_direction": {"median_speed_km_per_s": 2.2, "median_lifetime_ps": 1.9, "percent_of_heat_capacity_that_carries_half_the_heat": 1.2}, "heat_carriers_along_the_worst_direction": {"median_speed_km_per_s": 2.6, "median_lifetime_ps": 15, "percent_of_heat_capacity_that_carries_half_the_heat": 0.04}, "frequency_below_which_heat_is_carried_cm-1": {"50%": 66, "90%": 292}, "percent_of_heat_by_frequency_cm-1": {"0 to 50": 31, "50 to 100": 32, "100 to 150": 12, "150 to 200": 4, "200 to 250": 6, "250 to 300": 6, "300 to 350": 5, "over 350": 4}, "percent_of_heat_by_branch": {"1": 17, "2": 16, "3": 23, "4": 4, "5": 4, "6": 2, "7 to 39": 34}, "modes_that_carry_the_most_heat": [{"branch": 3, "at": "q = (1/11, 0, 1/3)", "equivalent_wavevectors": 8, "frequency_cm-1": 52, "speed_km_per_s": 5.8, "lifetime_ps": 6.8, "percent_of_heat": 5.4}, {"branch": 3, "at": "q = (0, 0, 1/3)", "equivalent_wavevectors": 2, "frequency_cm-1": 21, "speed_km_per_s": 5.5, "lifetime_ps": 69, "percent_of_heat": 5.2}, {"branch": 3, "at": "q = (1/11, 0, 0)", "equivalent_wavevectors": 4, "frequency_cm-1": 51, "speed_km_per_s": 6.1, "lifetime_ps": 8.1, "percent_of_heat": 4.3}, {"branch": 1, "at": "q = (1/11, 0, 1/3)", "equivalent_wavevectors": 8, "frequency_cm-1": 27, "speed_km_per_s": 3.4, "lifetime_ps": 15, "percent_of_heat": 4.1}, {"branch": 2, "at": "q = (1/11, 0, 2/3)", "equivalent_wavevectors": 8, "frequency_cm-1": 37, "speed_km_per_s": 3.0, "lifetime_ps": 16, "percent_of_heat": 2.5}, {"branch": 2, "at": "q = (1/11, 1/11, 1/3)", "equivalent_wavevectors": 8, "frequency_cm-1": 41, "speed_km_per_s": 3.3, "lifetime_ps": 10, "percent_of_heat": 2.2}, {"branch": 2, "at": "q = (1/11, 0, 1/3)", "equivalent_wavevectors": 8, "frequency_cm-1": 31, "speed_km_per_s": 3.4, "lifetime_ps": 7.9, "percent_of_heat": 2.2}, {"branch": 1, "at": "q = (1/11, 0, 0)", "equivalent_wavevectors": 4, "frequency_cm-1": 22, "speed_km_per_s": 3.4, "lifetime_ps": 13, "percent_of_heat": 2.1}], "heat_capacity_weighted_anharmonic_linewidth_percent_of_frequency": 6.4, "cubic_forces_at_classical_thermal_displacements_percent_of_harmonic": 23, "four_phonon_percent_of_heat_carrying_phonons_scattering": 17, "tunnelling_percent_of_conductivity": 22}, "ground_state": {"method": "r²SCAN", "program": "dft", "energy_above_hull_meV_per_atom": 92, "magnetic_order": "antiferromagnetic"}, "notes_on_the_results": {"notes": ["The forces are those of the antiferromagnetic state that was calculated, at 0 K. Its spins then have less symmetry than the crystal, so the fit averages the force constants over their domains, and misses the harmonic forces by 1.2%. Heat that the spins carry is left out, and so is their scattering of phonons. That scattering would lower the lattice's part, above all where the spins are disordered. In our test at 300 K, MnF₂, MnO and MnTe, and NiO and Fe₂O₃ with a U, came out at 0.7 to 1.4 times their measured conductivities, but Cr₂O₃ at 3.4 times.", "The conductivity would be 18% higher without four-phonon scattering, and 1% lower in the relaxation-time approximation.", "Our own correction for the longest sound waves, which phono3py's mesh samples poorly, gives 8% of the conductivity.", "The grains' walls are taken to scatter every phonon. The conductivity in grains includes 0.48 W/(m K) of tunnelling, which was calculated again with the walls' scattering added to the modes' widths. The values by axis within one grain include tunnelling.", "Tunnelling isn't calculated again for the mean values without four-phonon scattering and with one isotope of each element, but is held at 0.48 W/(m K).", "By the fitted force constants, the lowest optical mode at Γ is 53 cm⁻¹, moving the atoms mostly perpendicular to c, with 39% of its kinetic energy on Sr (39% on Sr2), 27% on S and 16% on Ca; and the lowest mode of the waves that double the cell, at the zone-boundary point q = (0, 0, 1), is 14 cm⁻¹, moving the atoms mostly perpendicular to c, with 48% of its kinetic energy on Sr (31% on Sr2 and 17% on Sr1), 21% on Mn, 15% on O and 12% on S. Under 40 cm⁻¹ the fit can be off by tens of cm⁻¹, and can hide a weak instability. A mode can be low because its atoms are heavy, so these shares needn't show which atom is held most loosely.", "At 600 K its phonons are strongly damped. Heat then also shifts their frequencies, which is left out, and can change the value by a third or more.", "A separate calculation of its harmonic spectrum, by frozen waves, found no imaginary mode at its own wavevectors.", "The remaining notes are on the crystal's structure and ground state.", "Against the structure on which the magnetic orders were first compared, the lowest one's relaxation strains the crystal by up to 2.5%.", "Without a U, the gap in r²SCAN of a compound with moments on an open d shell can be several times too narrow."]}, "run_times": {"this_property": ["Drawing of randomly displaced supercells: 2 s on 4 vCPUs (AMD EPYC).", "r²SCAN single point, 58 runs (spin-polarised): from 17 s (78 atoms, 3 k-points) to 7.0 min (130 atoms, 2×2×2 k-mesh) on 16 vCPUs, summing to 75 min.", "PBEsol+U single point, 2 runs (26 atoms, 36 k-points, spin-polarised): 49 to 64 s each on 4 vCPUs (Intel Xeon).", "PBEsol+U single point (26 atoms, 100 k-points, spin-polarised): 25 s on 16 vCPUs (Intel Xeon).", "PBEsol+U search for the lowest filling of the orbitals (26 atoms, 9 k-points, spin-polarised, light settings): 2.1 min on 4 vCPUs (Intel Xeon).", "PBEsol+U relaxation (26 atoms, 36 k-points, spin-polarised, 6 steps): 17 s on 16 vCPUs (AMD EPYC).", "PBEsol+U single point with band energies, 2 runs (26 atoms, 100 k-points, spin-polarised): 19 s (bands at 4 k-points) and 65 s (bands at 43 k-points) on 16 vCPUs.", "PBEsol+U DFPT permittivity and Born charges with their ground state (26 atoms, 60 k-points, further k-points of its own for the field's response, spin-polarised): 2.0 min on 16 vCPUs (AMD EPYC).", "phono3py and FourPhonon, phonon Boltzmann transport with three-phonon scattering and randomly sampled four-phonon processes, after a fit of force constants to given forces (13 atoms, 726 three-phonon q-points): 5.7 min on 16 vCPUs (AMD EPYC).", "Together these used 23 vCPU-hours."]}}